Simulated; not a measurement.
{"formula": "CoTa2O6", "space_group": "P4_2/mnm", "property": "relaxed structure and ground state", "method": {"name": "r²SCAN0", "program": "dft", "in_general": "The crystal is relaxed with density functional theory in a plane-wave PAW code, using r²SCAN0, a hybrid of r²SCAN with a quarter of exact exchange, with spin. DFT starts from a learned potential's guess (PET-MAD or PET-OMat) where that lies near the starting structure, and from the starting structure too where the guess goes far. A few collinear magnetic orders are tried wherever a moment survives, and the relaxation keeps the starting symmetry unless such an order lowers it. All this is at 0 K, for perfectly ordered crystals, without zero-point energy, spin–orbit coupling, a Hubbard U or long-range dispersion forces. Here r²SCAN relaxes each crystal first and searches its magnetic orders. r²SCAN0 then relaxes it again on a coarser k-mesh, and its energy is corrected to the usual mesh by the change that r²SCAN shows between the two. In HSE06, where we tested it, that leaves an error of about 2 meV per atom in an insulator, and up to 20 in a metal. Where both functionals give a crystal no moments and a gap of over 0.15 eV, and r²SCAN shows that the coarser mesh displaces its structure, that is corrected in the same way.", "caveats": ["The hcp Co that was compared keeps the crystal's symmetry. In our tests in HSE06, a state of its d orbitals with lower symmetry lay up to 0.11 eV per atom below that, though still above fcc Co."]}, "notes": ["The hcp Co that was compared keeps the crystal's symmetry. In our tests in HSE06, a state of its d orbitals with lower symmetry lay up to 0.11 eV per atom below that, though still above fcc Co."], "values": {"volume_Å3_per_atom": 11.3, "density_g_per_cm3": 8.44, "formation_energy_eV_per_atom": -2.899, "band_gap_eV": 5.08, "least_direct_gap_eV": 5.12, "magnetic_order": "antiferromagnetic", "net_spin_moment_μB_per_formula_unit": 0.0, "largest_atomic_spin_moment_μB": 2.67}, "structure": {"cell": {"a": 4.72, "c": 9.134}, "sites": [["Co", "2a", 0, 0, 0], ["Ta", "4e", 0, 0, 0.3311], ["O", "4f", 0.3119, 0.3119, 0], ["O", "8j", 0.2956, 0.2956, 0.3228]], "relaxed_in": "r²SCAN0", "starting_structure": "a measured one from the Crystallography Open Database", "before_relaxation": {"space_group": "P4_2/mnm", "cell": {"a": 4.736, "c": 9.171}, "sites": [["Co", "2a", 0, 0, 0], ["Ta", "4e", 0, 0, 0.3304], ["O", "4f", 0.3109, 0.3109, 0], ["O", "8j", 0.2967, 0.2967, 0.3255]]}}, "measured": ["Measured at an unlisted temperature: a = 4.736 Å and c = 9.171 Å (Reimers et al., Journal of Solid State Chemistry 83, 20, 1989; COD 1530640). The relaxed volume is 1.1% smaller. In the measured cell, the relaxed fractional coordinates put every atom within 0.03 Å of its measured place."], "notes_on_the_results": {"notes": ["Relaxed CoTa₂O₆: space group P4_2/mnm, 18 atoms in the primitive cell, 11.30 Å³ per atom, 8.44 g/cm³", "Neighbours: Co has 6 O (2 at 2.08 and 4 at 2.12 Å) [CoO₆ octahedron, angles 80 to 100°]. Ta has 6 O (2 at 1.96, 2 at 1.97 and 2 at 1.99 Å) [TaO₆ octahedron, angles 78 to 97°]. O1 has 2 Ta at 1.99 Å and 1 Co at 2.08 Å. O2 has 2 Ta at 1.96 and 1.97 Å and 1 Co at 2.12 Å. The shortest Co–Ta distance is 3.02 Å and Ta–Ta 3.09 Å.", "Formation energy: −2.899 eV per atom, from hcp Co (space group P6_3/mmc, antiferromagnetic in the lowest state that our search found in r²SCAN0, unlike the real metal), bcc Ta (space group Im-3m) and O₂ molecules.", "Magnetism: antiferromagnetic, with no net moment. Spins are opposed in half of the Co–Co pairs at 4.72 Å and in half at 5.66 Å. The spins form (100) layers 2.4 Å apart, two up and two down. The moments within atomic spheres, whose radii are about 0.4 of each atom's shortest bond and so grow with it, are Co ±2.67 μB. r²SCAN searched the magnetic orders from six collinear starts, and its best with opposed spins was then relaxed in r²SCAN0, as were parallel spins. In r²SCAN0 it lies 1.6 meV per Co below them. In r²SCAN itself, the best order with opposed spins lies 4.2 meV per Co below parallel spins.", "r²SCAN had relaxed the crystal to 11.41 Å³ per atom.", "Band gap (r²SCAN0): 5.08 eV, indirect. The least direct gap is 5.12 eV. That is in the zone of the magnetic cell, which is twice as large as the crystal's primitive cell and folds its bands. On this structure r²SCAN's gap is 1.73 eV, and direct."]}, "run_times": {"this_calculation": ["r²SCAN single point, 11 runs: from 5 s (18 atoms, 36 k-points, light settings) to 27 s (36 atoms, 16 k-points, spin-polarised) on 4 vCPUs (AMD EPYC), summing to 2.4 min.", "r²SCAN single point, 5 runs (36 atoms, spin-polarised): from 7 s (3×3×3 k-mesh, light settings) to 52 s (96 k-points) on 16 vCPUs (AMD EPYC), summing to 1.9 min.", "r²SCAN relaxation (18 atoms, 75 k-points, spin-polarised, 5 steps): 7 s on 16 vCPUs (AMD EPYC).", "r²SCAN0 single point, 2 runs (spin-polarised): 26 s (18 atoms, 32 k-points) and 3.2 min (36 atoms, 16 k-points) on 16 vCPUs.", "PBEsol+U single point, 4 runs (spin-polarised): from 5 s (18 atoms, 18 k-points) to 20 s (36 atoms, 12 k-points) on 4 vCPUs (AMD EPYC), summing to 47 s.", "PBEsol+U search for the lowest filling of the orbitals, 2 runs (spin-polarised, light settings): 35 s (18 atoms, 18 k-points) and 2.4 min (36 atoms, 12 k-points) on 4 vCPUs (AMD EPYC).", "r²SCAN0 single point, 2 runs (spin-polarised): 87 s (18 atoms, 32 k-points) and 11 min (36 atoms, 16 k-points) on 16 vCPUs (Intel Xeon).", "r²SCAN0 relaxation, 2 runs (spin-polarised, 6 steps): 79 s (18 atoms, 32 k-points) and 4.3 min (36 atoms, 16 k-points) on 16 vCPUs.", "r²SCAN single point with band energies, 3 runs (36 atoms, 90 k-points, spin-polarised): from 35 s (bands at 24 k-points) to 81 s (bands at 7 k-points) on 16 vCPUs (AMD EPYC), summing to 2.8 min.", "r²SCAN0 single point with band energies (36 atoms, 45 k-points, bands at 5 k-points, spin-polarised): 2.3 min on 32 vCPUs (Intel Xeon).", "Together these used 8.7 vCPU-hours."]}}